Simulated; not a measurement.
{"formula": "ScOF", "space_group": "P2_1/c", "property": "electronic permittivity and Born charges", "method": {"name": "HSE06 perturbation theory, with the ions held, on the structure from r²SCAN", "program": "dft", "known_error": "In our tests of HSE06 on 19 crystals without moments, the electronic permittivity was typically 2% from the measured one, and at worst 35% too low."}, "notes": ["The indices and the reflectance, at normal incidence, hold well below the gap and above the vibrations, and the polarisability is by Clausius and Mossotti's relation. A single permittivity is a mean over directions, and the single index and the reflectance follow from the mean electronic permittivity. The principal indices are listed lowest first, and the birefringence is their spread.", "Tensors have x along a and y in the plane of a and b, and a Born tensor is that of the atom at its site's listed position, with a row for each direction of the field.", "The structure's stability wasn't tested in HSE06.", "The remaining notes are on the crystal's structure and ground state.", "The gap in r²SCAN is typically 20 to 30% too narrow, by our tests."], "caution": "The crystal's structure or ground state is in some doubt; see the notes after the results.", "values": {"electronic_permittivity": 3.26, "refractive_index": 1.81, "principal_refractive_indices": [1.707, 1.846, 1.862], "birefringence": 0.155, "reflectance_below_the_gap": 0.083, "electronic_polarisability_Å3_per_formula_unit": 3.52, "electronic_permittivity_tensor": [[2.92, 0, -0.06], [0, 3.47, 0], [-0.06, 0, 3.4]], "born_charges_e": [{"site": "Sc", "mean": 3.61, "tensor": [[3.21, 0.09, -0.04], [-0.05, 3.9, -0.01], [-0.06, -0.08, 3.72]]}, {"site": "O", "mean": -2.28, "tensor": [[-1.51, -0.01, 0.21], [0.06, -2.7, 0.17], [0.2, 0.3, -2.62]]}, {"site": "F", "mean": -1.33, "tensor": [[-1.7, 0.45, -0.16], [0.45, -1.2, -0.24], [-0.14, -0.22, -1.1]]}]}, "structure": {"cell": {"a": 5.167, "b": 5.146, "c": 5.237, "beta": 99.78}, "sites": [["Sc", "4e", 0.1919, 0.0274, 0.2876], ["O", "4e", 0.0441, 0.7462, 0.5124], ["F", "4e", 0.4424, 0.1725, 0.6597]], "relaxed_in": "r²SCAN", "starting_structure": "a calculated one from the Materials Project"}, "ground_state": {"method": "r²SCAN", "program": "dft", "energy_above_hull_meV_per_atom": 0, "magnetic_order": "none"}, "notes_on_the_results": {"notes": ["The remaining notes are on the crystal's structure and ground state.", "Learned potentials relaxed some other structures of this formula and put them higher, and DFT didn't calculate them, so one may still be lower."]}, "run_times": {"this_property": ["HSE06 single point (12 atoms, 3×3×3 k-mesh): 10 s on 16 vCPUs (AMD EPYC).", "HSE06 DFPT permittivity and Born charges with their ground state (12 atoms, 3×3×3 k-mesh): 3.0 min on 16 vCPUs (AMD EPYC).", "Together these used 51 vCPU-minutes."]}}